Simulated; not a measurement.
{"formula": "Rb2Np3ZrO12", "space_group": "R-3m", "property": "magnetic ground state among collinear orders", "method": {"name": "r²SCAN", "program": "dft", "known_error": "On compounds of Ce, Yb and the actinides in our tests, it told rightly whether a magnet has a net moment or is an antiferromagnet in 29 of 41, and gave moments to 30 of 43 that have no magnetic order."}, "notes": ["The moments are spins alone, and a site's is that within a sphere whose radius is about 0.4 of its atom's shortest bond.", "A label such as O1 counts that element's sites, in the structure's order.", "The values with spin–orbit coupling rest on a further run, with no atom moved and the spins started along c. All the others leave it out. A small change in an actinide's spin doesn't show that the coupling matters little.", "A partly filled 5f shell has several states in r²SCAN, and a calculation can end in one that is up to 0.1 eV per atom above the lowest, with another gap and another ranking of the magnetic orders.", "The moments on neptunium are the spins alone, without the orbital moment, which opposes the spin and is usually as large or larger. The real moments on neptunium, and their order, may be quite different, or they may vanish.", "r²SCAN puts the filled 5f levels of neptunium too high and the empty ones too low, so the real gap may be much wider than r²SCAN's, as it was by 1.5 to 2 eV in our tests of three dioxides.", "With spin–orbit coupling a gap in r²SCAN is usually too narrow, so it needn't be nearer the real one than the gap without."], "caution": "Some of these results are doubtful; see the notes after them.", "values": {"magnetic_order": "antiferromagnetic", "kind_of_order_is_decided_in_this_method": false, "net_moment_μB_per_formula_unit": 0.0, "site_moments_μB": {"Np": [0.98, -0.98], "O1": [0.06, -0.06, 0.0], "O2": [0.04, -0.04]}, "with_spin_orbit": {"sizes_of_spin_moments_μB": {"Np": 0.92}}, "without_it_on_the_same_k_points": {"sizes_of_spin_moments_μB": {"Np": 0.98}}, "list_of_orders": [{"order": "the ground state's order (spins opposed in 2/3 of the Np–Np pairs at 3.92 Å, 1/3 at 6.54 Å and 2/3 at 6.78 Å)", "energy_meV_per_magnetic_atom": -7.2}, {"order": "spins opposed in 2/3 of the Np–Np pairs at 3.92 Å, 1/3 at 6.54 Å and 1/3 at 6.78 Å", "energy_meV_per_magnetic_atom": -6.9}, {"order": "spins opposed in 2/3 of the Np–Np pairs at 3.92 Å, 2/3 at 6.54 Å and 2/3 at 6.78 Å", "energy_meV_per_magnetic_atom": -6.9}, {"order": "spins opposed in 2/3 of the Np–Np pairs at 3.92 Å, 2/3 at 6.54 Å and 1/3 at 6.78 Å", "energy_meV_per_magnetic_atom": -6.8}, {"order": "parallel spins", "energy_meV_per_magnetic_atom": 0}]}, "structure": {"cell": {"a": 7.834, "c": 18.412}, "sites": [["Rb", "6c", 0, 0, 0.3733], ["Np", "9d", 0.5, 0, 0.5], ["Zr", "3a", 0, 0, 0], ["O", "18h", 0.1283, 0.8717, 0.19], ["O", "18h", 0.1279, 0.8721, 0.9371]], "relaxed_in": "r²SCAN", "starting_structure": "a calculated one from the Alexandria database"}, "ground_state": {"method": "r²SCAN", "program": "dft", "energy_above_hull_meV_per_atom": 40}, "notes_on_the_results": {"notes": ["By their coarse meshes of k-points, the list's energies can be several meV off.", "The magnetic order is undecided, since the lowest states are too close to rank with confidence. One of them has a net moment of 1.0 μB per formula unit, and the values are for another. Spins are opposed in 2/3 of the Np–Np pairs at 3.92 Å.", "This is the lowest state found from seven collinear starts. The list's distances and energies, per Np, are from rougher runs with fewer k-points, on the structure relaxed from parallel spins. With the full k-points, and relaxed only where that promised a gain, this state lies 7.2 meV per Np below parallel spins. Relaxing this order promised next to no gain, so its structure is the one to which the parallel start relaxed. The list leaves out further states, from −0.4 up.", "The ground state's band edges weren't searched for again with spin–orbit coupling, so its gap with that may be too wide."]}}